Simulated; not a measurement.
{"formula": "BaMnGe", "space_group": "P4/nmm", "property": "optical response and colour of a metal", "method": {"name": "r²SCAN", "program": "dft", "known_error": "In our tests on 21 metals, its reflectance near 633 nm missed the measured one by 4 percentage points in the median, but by 19 to 28 in copper, TiN and AuAl₂, and in an earlier test by 38 in VN."}, "notes": ["The spectrum is that of independent particles, without local fields or spin–orbit coupling. The free electrons' damping isn't calculated, but taken as 0.1 eV. The transitions between bands are smeared by 0.1 eV, and their lifetimes, which would smooth peaks and dips, are left out.", "A reflectance is a flat surface's at normal incidence, and the colour is that of its mirror reflection in daylight. They and ε are means over polarisations. The film is free-standing and has that mean ε, and the sunlight is AM1.5G. The sphere is far smaller than the wavelength, and a value for a range is a mean over photon energy.", "These are the figures of the magnetic order that is given, and can change much with that order. The plasma energy and colour can be far off if the moments are false.", "The remaining notes are on the crystal's structure and ground state.", "r²SCAN can give a metal moments that are too large, or that the real one lacks, and can choose the wrong order.", "r²SCAN's large moments on Mn made several metals' volumes over 5% too large in our tests."], "caution": "Some of these results are doubtful; see the notes after them.", "structure": {"origin_choice": 2, "cell": {"a": 4.498, "c": 7.985}, "sites": [["Ba", "2c", 0.25, 0.25, 0.3258], ["Mn", "2a", 0.75, 0.25, 0], ["Ge", "2c", 0.25, 0.25, 0.817]], "relaxed_in": "r²SCAN", "starting_structure": "a measured one from the Crystallography Open Database"}, "values": {"unscreened_plasma_energy_of_free_electrons_eV": null, "polarisation_of_plasmon_and_onset": "none, as they are those of the mean ε", "lowest_plasmon_eV": null, "interband_onset_eV": null, "reflectance_percent": {"450 nm": 42, "550 nm": 47, "633 nm": 44, "650 nm": 43}, "permittivity_at_633_nm": {"ε1": 12, "ε2": 15}, "interband_ε2": {"0.5 eV": 6.0, "0.75 eV": 6.5, "1 eV": 9.3, "1.25 eV": 12, "1.5 eV": 15, "2 eV": 15, "3 eV": 11, "5 eV": 7.2}, "colour_CIELAB": {"L*": 74, "a*": -5, "b*": 3, "C*": 6}, "sunlight_absorbed_by_an_opaque_piece_percent": 57, "daylight_through_a_10_nm_film_percent": 25, "width_of_hyperbolic_range_eV": 0.0, "absorption_of_a_small_sphere_in_water_um2_per_um3": {"400 to 700 nm": 14, "700 to 1350 nm": 3.6}, "mean_interband_ε2_from_800_to_2500_nm": 10}, "ground_state": {"method": "r²SCAN", "program": "dft", "energy_above_hull_meV_per_atom": 0, "magnetic_order": "antiferromagnetic"}, "notes_on_the_results": {"notes": ["In this method it is a semimetal, whose few free carriers depend on how the Fermi level is smeared. Their plasma energy comes out about 0.7 eV (0.9 across c and 0.2 along c), which is too rough to count as a value, and the plasmon gets none either.", "Up to 8 eV, the mean ε₂ of the transitions between bands has a local peak of 19 at 2.3 eV. It is already over 1 at 0.3 eV, the lowest energy that is looked at, so no onset is given.", "The absorption of a small sphere of it in water has no strong, clear peak between 0.5 and 5 eV, but rises to 73 μm² per μm³ by 5 eV. The sphere's plasmon needs ε₁ near −3.5 and a small ε₂.", "From 4.17 eV to 4.50 eV, ε₁ is negative for one polarisation and positive for another. But to count as hyperbolic it has to be larger in size than ε₂ in both, and no such range is 0.05 eV wide. Within that stretch it comes nearest at 4.25 eV, where ε is 0.60 + 8.3i across c and −0.61 + 9.3i along c."]}, "run_times": {"this_property": ["r²SCAN single point with independent-particle optics (12 atoms, 256 k-points, 129 empty bands, spin-polarised): 42 min on 16 vCPUs (AMD EPYC)."]}}